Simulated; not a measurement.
{"formula": "MoFe2P12", "space_group": "Pbcn", "property": "point defect", "of": {"defect": "Se on P's site", "site": ["P", "8d", 0.0872, 0.4381, 0.3559]}, "method": {"name": "HSE06 supercell at one k-point, with the atoms held where r²SCAN left them after a search in PBEsol, and corrected for its size", "program": "VASP 6.6.1, with our DFT code for the band gap and the permittivities, and pydefect 0.10.1 for the correction"}, "notes": ["Only the nearest neighbours are listed, so longer bonds may be left out.", "A shallow level's depth isn't the hybrid's own, since the model takes its mass and permittivity from the study in r²SCAN. HSE06 may make the gap of a non-magnetic compound of Fe far too wide, as it does pyrite's by over 1 eV, so levels may lie nearer one edge or both than is given.", "The remaining notes are on the crystal's structure and ground state.", "r²SCAN puts the magnetic metals Cr, Fe and Co too low in energy beside many of their compounds, so one that has been made can seem unstable, most of all where that element is among its competing phases."], "caution": "Some of these results are doubtful; see the notes after them.", "structure": {"cell": {"a": 13.734, "b": 5.676, "c": 11.102}, "sites": [["Mo", "4c", 0, 0.1001, 0.25], ["Fe", "8d", 0.1505, 0.3961, 0.5417], ["P", "8d", 0.0081, 0.2461, 0.6012], ["P", "8d", 0.0872, 0.4381, 0.3559], ["P", "8d", 0.0917, 0.235, 0.0609], ["P", "8d", 0.1686, 0.016, 0.8044], ["P", "8d", 0.1893, 0.3807, 0.7295], ["P", "8d", 0.2025, 0.0315, 0.5002]], "relaxed_in": "r²SCAN", "starting_structure": "a measured one from the Crystallography Open Database"}, "values": {"host_band_gap_eV": 0.64, "stable_charges": [1, 0], "further_charges_may_be_stable": true, "transition_levels": [{"charges": "+1/0", "above_valence_band_eV": 0.62, "below_conduction_band_eV": 0.01, "kind": "shallow donor"}]}, "ground_state": {"method": "r²SCAN", "program": "our DFT code", "energy_above_hull_meV_per_atom": 3, "magnetic_order": "none"}, "notes_on_the_results": {"notes": ["Charges from +1 to −1 were calculated, in a supercell of 120 atoms whose images lie 11.4 Å apart. There, at one mean-value k-point, away from Γ, VASP relaxed twelve defect structures with PBEsol, and then, with r²SCAN, the best at each charge that the defect held. A relaxation stops, often at its first step in the second functional, once it is predicted to gain under 4 meV more in the first or 8 meV in the second, and that gain is counted. One that runs out of steps may have up to 50 meV left. The size correction (after Kumagai and Oba) uses a static permittivity of 23 to 24 by axis, from our DFT code's perturbation theory with r²SCAN. That functional gives this crystal a direct gap of only 0.53 eV, so the permittivity is a rough one, from a coarse k-mesh that avoids the points of high symmetry. Of three sites it is on the one that is lowest at a charge of +1, by 0.03 and 0.40 eV in PBEsol. Its other charges were started only there, and on another site its levels may differ. Of the six sites that P has, only three were calculated.", "VASP then ran HSE06 on two of the defect's structures and on the perfect cell, with the atoms held. Those are the states that were stable in r²SCAN or might become so, and the hybrid hasn't tested any other charge. The valence-band top is the perfect cell's highest level, moved by r²SCAN's step from its k-point to the true top, and the gap of 0.6 eV is HSE06's by our DFT code.", "As the Fermi level rises through the gap, the defect's charge goes from +1 to 0. (+1/0) is shallow: no deeper state of its electron was found, and a hydrogen-like model with a calculated band mass of 0.61 free-electron masses binds it by roughly 0.015 eV. No negative state was found to be stable in the gap.", "Counting from the valence-band top, the study from r²SCAN's energies, in the same gap, has (+1/0) shallow, about 0.015 eV from the conduction-band bottom by a hydrogen-like model.", "At a charge of +1, it has 1 Fe at 2.32 Å, 2 P at 2.33 to 2.43 Å and 1 Mo at 2.58 Å, where P had 2 P at 2.23 to 2.27 Å, 1 Fe at 2.25 Å and 1 Mo at 2.55 Å.", "This method can miss carriers that trap themselves on low-spin Co in its oxides, so it may miss one on Fe here, and a shallow level may in truth be deep. At a charge of −1 the extra electrons spread widely from each of the search's usual starting structures that settled in PBEsol, whose conduction band lies too low. So four distorted starting structures were relaxed again at a k-point where that band lies 0.35 eV higher. None gave a settled structure with those electrons localised in the gap. A DX centre isn't ruled out.", "The remaining notes are on the crystal's structure and ground state.", "In r²SCAN, a gap as narrow as this crystal's is often half the real one, or less."], "on_the_method": {"known_error": "Twenty donors' levels were 0.13 eV from measured ones on average, but the eight deeper than 0.1 eV were 0.3 off and the worst 1.2."}}, "run_times": {"this_property": ["Our DFT code, r²SCAN single point (60 atoms, 12 k-points): 29 s on 4 vCPUs (AMD EPYC).", "Our DFT code, HSE06 single point with band energies (60 atoms, 8 k-points, bands at 2 k-points): 6.2 min on 32 vCPUs (AMD EPYC).", "Our DFT code, r²SCAN single point with band energies (60 atoms, 45 k-points, bands at 4 k-points): 18 s on 16 vCPUs (AMD EPYC).", "Our DFT code, r²SCAN DFPT permittivity and Born charges with their ground state (60 atoms, 12 k-points): 30 min on 16 vCPUs (AMD EPYC).", "Our DFT code, r²SCAN DFPT Γ-point phonons with their ground state (60 atoms, 12 k-points): 11 h on 16 vCPUs (AMD EPYC).", "pydefect, finite-size charge corrections, 12 runs: 2 to 3 s each on 4 vCPUs (AMD EPYC), summing to 31 s.", "Its runs, timed or not, include those on the perfect crystal, and the semilocal search for the defect's structures."]}}